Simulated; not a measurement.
{"formula": "MgCu6Si2", "space_group": "P4/mmm", "property": "orbital make-up of the electronic states", "method": {"name": "r²SCAN, with Löwdin's projections of the states", "program": "our DFT code", "known_error": "In our tests on 61 crystals, our DFT code and VASP agreed within 0.05 eV on a centre and 1 point on a share nine times in ten, but another choice of orbitals often changes a share by 10 to 60% of itself, and typically moves a centre by 0.1 eV, or by 0.3 for an early metal's d and 0.7 for a metal's p."}, "notes": ["Our DFT code projects the states on free atoms' orbitals, made orthogonal by Löwdin's method, and our own script averages over energy, so counts and shares are approximate.", "A shell's centre is the mean energy of the middle 80% of its filled states, over all its element's atoms, and its marks are the means around their 10% and 90% points. Its count includes its share of the bonds, so a formally empty shell has one too.", "Energies are from the Fermi level, and states are counted down to −12 eV, or −17 for Si 3p. A shell may have gaps between its marks, so its centre is a mean and needn't be a level. Weight in a distant band can pull a mark far out, and the centre too.", "Densities of states are of both spins, and are converged to about 5%, except beside narrow peaks and in dips. Those at the Fermi level are averaged over about 0.1 eV, so beside a steep edge they take in its tail."], "caution": "Some of these results are doubtful; see the notes after them.", "structure": {"cell": {"a": 3.966, "c": 7.694}, "sites": [["Mg", "1a", 0, 0, 0], ["Cu", "1b", 0, 0, 0.5], ["Cu", "1d", 0.5, 0.5, 0.5], ["Cu", "4i", 0, 0.5, 0.304], ["Si", "2h", 0.5, 0.5, 0.1493]], "relaxed_in": "r²SCAN", "starting_structure": "a calculated one from the Alexandria database"}, "values": {"filled_shells": {"Cu 3d": {"electrons_per_atom": 9.8, "centre_eV": -3.39, "lower_mark_eV": -4.8, "upper_mark_eV": -2.0}, "Si 3p": {"electrons_per_atom": 3.6, "centre_eV": -3.95, "lower_mark_eV": -7.4, "upper_mark_eV": -0.7}}, "states_at_the_fermi_level_per_eV_per_atom": 0.29, "mean_states_per_eV_per_atom_in_ranges_from_the_fermi_level": {"−1.5 to 0 eV": 0.38, "−0.3 to 0 eV": 0.28, "0 to 0.3 eV": 0.27, "0 to 1.5 eV": 0.24}, "shares_at_the_fermi_level_percent": {"Si 3p": 33, "Cu 3d": 24, "the rest": 43}, "states_at_the_fermi_level_per_eV_per_atom_of_its_element": {"Cu 3d": 0.1, "Si 3p": 0.42}}, "ground_state": {"method": "r²SCAN", "program": "our DFT code", "energy_above_hull_meV_per_atom": 107, "magnetic_order": "none"}, "notes_on_the_results": {"notes": ["Within 1.5 eV of the Fermi level the density of states, per eV and atom and averaged over about 0.1 eV, is highest (0.49) at the lower end of that range. Within 1.5 eV of the Fermi level it is lowest (0.21) at +1.40 eV.", "The rest of the states lies in shells that aren't named, such as most elements' outer s, or in no orbital, as between the atoms. At the Fermi level it is so large that the named shells are a poor description. Most metals' empty p shells aren't projected on, so their neighbours' counts and shares take in part of that weight."]}, "run_times": {"this_property": ["Our DFT code, r²SCAN single point with density of states (9 atoms, 405 k-points, 2,601-point k-mesh for the density of states): 17 s on 16 vCPUs (Intel Xeon)."]}}